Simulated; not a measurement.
{"formula": "Hg3CdS4", "space_group": "I-42m", "property": "point defect", "of": {"defect": "In on Cd's site"}, "method": {"name": "r²SCAN+rVV10 supercell at one k-point, searched from several starting structures in PBEsol, corrected for its size, and set against HSE06's band edges", "program": "VASP 6.6.1, with our DFT code for the band edges and the permittivity, and pydefect 0.10.1 for the correction", "known_error": "Twenty donors' levels were 0.15 eV from measured ones on average, but the seven deeper than 0.1 eV were 0.4 off and the worst 1.4; formation energies were 0.5 eV off for Schottky and Frenkel pairs, nearly all in halides, and a like calculation of neutral oxygen vacancies was 0.8 eV off."}, "notes": ["Charges from +1 to −1 were calculated, in a supercell of 48 atoms whose images lie 11.0 Å apart. There, at one mean-value k-point, away from Γ, VASP relaxed eight defect structures with PBEsol, and then, with r²SCAN+rVV10, the best at each charge that the defect held. A relaxation stops, often at its first step in the second functional, once it is predicted to gain under 4 meV more in the first or 8 meV in the second, and that gain is counted. One that runs out of steps may have up to 50 meV left. The size correction (after Kumagai and Oba) uses a static permittivity of 18.3 to 18.4 by axis, from our DFT code's perturbation theory with r²SCAN. That functional gives this crystal a direct gap of only 0.24 eV, so the permittivity is a rough one, from a coarse k-mesh that avoids the points of high symmetry.", "The remaining notes are on the crystal's structure and ground state.", "The ground state's two gaps alone don't show whether spin–orbit coupling has inverted the bands."], "caution": "Some of these results are doubtful; see the notes after them.", "structure": {"cell": {"a": 5.883, "c": 11.767}, "sites": [["Hg", "2a", 0, 0, 0], ["Hg", "4d", 0, 0.5, 0.25], ["Cd", "2b", 0, 0, 0.5], ["S", "8i", 0.2484, 0.2484, 0.3758]], "relaxed_in": "r²SCAN+rVV10", "starting_structure": "a calculated one from the Alexandria database"}, "values": {"host_band_gap_eV": 0.82, "stable_charges": [1, 0], "transition_levels": [{"charges": "+1/0", "above_valence_band_eV": 0.82, "below_conduction_band_eV": 0.0, "kind": "shallow donor"}], "formation_energy_with_fermi_level_at_valence_band_top_eV": {"+1": -0.96, "0": -0.15}, "formation_energy_with_fermi_level_in_mid_gap_eV": -0.55, "growth_for_these_energies": {"favours_the_defect": "most", "chemical_potentials_from_elements_at_0_K_eV": {"In": -1.36, "Cd": -1.09}, "in_equilibrium_with": ["the phases into which the crystal would decompose, in its place", "elemental Hg", "solid HgS from the Materials Project", "solid CdIn₂S₄ from the Materials Project"]}}, "ground_state": {"method": "r²SCAN+rVV10", "program": "our DFT code", "energy_above_hull_meV_per_atom": 35, "magnetic_order": "none"}, "notes_on_the_results": {"notes": ["Its formation energy is below zero at every Fermi level, so either the crystal takes up this defect in bulk, or a competing phase that would limit it isn't listed.", "Aligned by the mean electrostatic potential, HSE06's valence-band top lies 0.33 eV below r²SCAN+rVV10's, and its conduction-band bottom 0.30 eV above r²SCAN+rVV10's, whose gap is 0.19 eV with the supercell's settings. These values leave out spin–orbit coupling, which narrows the ground state's gap by 0.05 eV. Unless it is said below, a deep level stays put while those edges move, so its depth changes by that edge's shift.", "The level (+1/0) is shallow: no deeper state of its electron was found by a search that began in PBEsol, and a hydrogen-like model with a calculated band mass of 0.07 free-electron masses binds it by under 0.01 eV.", "At a charge of +1, it has 4 S at 2.46 Å, where Cd had 4 S at 2.53 Å.", "These energies put the crystal 35 meV per atom above its competing phases of other formulas, so it is taken as level with them, which narrows the chemical potentials' range or fixes them.", "At a charge of −1 the extra electrons spread widely from each of the search's usual starting structures that settled in PBEsol, whose conduction band lies too low. So three distorted starting structures were relaxed again at a k-point where that band lies 0.45 eV higher. The lowest structure that kept those electrons localised was relaxed in r²SCAN+rVV10 at the usual k-point, but gave no such state there. A DX centre isn't ruled out.", "With so narrow a gap in r²SCAN the bands are far from parabolic, so the band mass is rough, and so is a shallow level's depth. Only the nearest neighbours are listed, so longer bonds may be left out.", "The remaining notes are on the crystal's structure and ground state.", "In r²SCAN+rVV10, a gap as narrow as this crystal's is often half the real one, or less."]}, "run_times": {"this_property": ["Our DFT code, r²SCAN single point, 2 runs (8 atoms): 7 s (200 k-points) and 10 s (75 k-points) on 4 vCPUs.", "Our DFT code, r²SCAN single point with band energies, 3 runs (8 atoms): from 7 s (147 k-points, bands at 3 k-points) to 22 s (147 k-points, bands at 70 k-points) on 4 vCPUs, summing to 37 s.", "Our DFT code, HSE06 single point (8 atoms, 75 k-points): 35 s on 16 vCPUs (AMD EPYC).", "Our DFT code, HSE06 single point with band energies (8 atoms, 75 k-points, bands at 3 k-points): 58 s on 16 vCPUs (AMD EPYC).", "Our DFT code, r²SCAN DFPT permittivity and Born charges with their ground state (8 atoms, 75 k-points): 9.1 min on 4 vCPUs (AMD EPYC).", "Our DFT code, r²SCAN DFPT Γ-point phonons with their ground state (8 atoms, 75 k-points): 7.1 min on 16 vCPUs (AMD EPYC).", "pydefect, finite-size charge corrections, 8 runs: 2 to 3 s each on 4 vCPUs, summing to 18 s.", "Its runs, timed or not, include those on the perfect crystal, and any on an element, but not those behind its hull of competing phases."]}}